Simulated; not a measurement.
{"formula": "LaNi2SbAs", "space_group": "P4/nmm", "property": "Mössbauer parameters", "of": {"nucleus": "121Sb"}, "method": {"name": "r²SCAN", "program": "dft", "known_error": "In our tests its isomer shifts missed 16 measured ones by 0.5 mm/s on average, and its quadrupole couplings missed 83 measured ones of various elements, three of them Sb's, by 10% in the median."}, "notes": ["The parameters are for atoms at rest. Velocities are for the γ ray of 37.13 keV. The coupling is eQVzz, for the ground level's tabulated quadrupole moment Q of −543 mb (Stone, IAEA, INDC(NDS)-0833, 2021).", "The isomer shift is against InSb, from the density at the nucleus by a straight line that is fitted to the measured shifts of 16 sites. In our tests that line put InSb itself at +0.47 mm/s, and not at zero. How well it ranks similar crystals hasn't been tested.", "Spin–orbit coupling is left out, which can move the gradients at and beside Sb. In our tests it moved some heavy elements' by next to nothing, and Bi's in Bi₂Se₃ by over half."], "structure": {"origin_choice": 2, "cell": {"a": 4.393, "c": 9.692}, "sites": [["La", "2c", 0.25, 0.25, 0.2606], ["Ni", "2a", 0.75, 0.25, 0], ["Ni", "2c", 0.25, 0.25, 0.6007], ["Sb", "2c", 0.25, 0.25, 0.8673], ["As", "2b", 0.75, 0.25, 0.5]], "relaxed_in": "r²SCAN", "starting_structure": "a calculated one from the Open Quantum Materials Database"}, "values": {"sites": {"Sb": {"isomer_shift_mm_per_s": 2.14, "quadrupole_coupling_mm_per_s": -1.63, "Vzz_1e21_V_per_m2": 3.71, "asymmetry": 0, "Vzz_axis": "along c (towards a neighbouring Ni)"}}}, "ground_state": {"method": "r²SCAN", "program": "dft", "energy_above_hull_meV_per_atom": 0, "magnetic_order": "none"}, "notes_on_the_results": {"notes": ["By Löwdin's projections, Sb's valence shell holds 1.54 s and 3.77 p electrons, of which the p orbital along the axis of Vzz holds 1.24 electrons, and the two across it 1.26 each on average. These counts move charge from anions to cations, so they compare only between sites with like neighbours, and to about 0.03 electron. In our tests an imbalance of under 0.2 electron followed the gradient poorly. In a few test crystals an s electron was worth about −19 mm/s of shift, and a p electron +1."]}, "run_times": {"this_property": ["r²SCAN single point with electric field gradients (10 atoms, 2,028 k-points): 24 s on 16 vCPUs (AMD EPYC).", "r²SCAN single point with electric field gradients (10 atoms, 1,000 k-points): 46 s on 4 vCPUs (AMD EPYC).", "r²SCAN single point (10 atoms, 486 k-points): 40 s on 4 vCPUs (AMD EPYC).", "Together these used 12 vCPU-minutes."]}}